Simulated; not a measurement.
{"formula": "Sr6PdAu2N", "space_group": "P2_1/c", "property": "orbital make-up of the electronic states", "method": {"name": "r²SCAN, with Löwdin's projections of the states", "program": "our DFT code", "known_error": "In our tests on 61 crystals, our DFT code and VASP agreed within 0.05 eV on a centre and 1 point on a share nine times in ten, but another choice of orbitals often changes a share by 10 to 60% of itself, and typically moves a centre by 0.1 eV, or by 0.3 for an early metal's d and 0.7 for a metal's p."}, "notes": ["Our DFT code projects the states on free atoms' orbitals, made orthogonal by Löwdin's method, and our own script averages over energy, so counts and shares are approximate.", "A shell's centre is the mean energy of the middle 80% of its filled states, over all its element's atoms, and its marks are the means around their 10% and 90% points. Its count includes its share of the bonds, so a formally empty shell has one too.", "What a shell has below the lowest energy that is counted, as in the 2s bands of N, O and F, is left out, so its count can be short.", "Energies are from the Fermi level, and states are counted down to −12 eV. A shell may have gaps between its marks, so its centre is a mean and needn't be a level. Weight in a distant band can pull a mark far out, and the centre too.", "Densities of states are of both spins, and are converged to about 5%, except beside narrow peaks and in dips. Those at the Fermi level are averaged over about 0.1 eV, so beside a steep edge they take in its tail.", "The rest of the states lies in shells that aren't named, such as most elements' outer s, or in no orbital, as between the atoms. Most metals' empty p shells aren't projected on, so their neighbours' counts and shares take in part of that weight.", "The empty d shell of Sr is projected on for the shares, and not for the counts.", "The d shell of Sr is wide enough to take in part of the neighbours' states, so its weight at the Fermi level can be too high.", "These states are calculated without spin–orbit coupling, which would split Au 5d."], "values": {"filled_shells": {"Pd 4d": {"electrons_per_atom": 9.8, "centre_eV": -2.73, "lower_mark_eV": -2.8, "upper_mark_eV": -2.5}, "Au 5d": {"electrons_per_atom": 9.9, "centre_eV": -4.6, "lower_mark_eV": -4.7, "upper_mark_eV": -4.5}, "N 2p": {"electrons_per_atom": 4.9, "centre_eV": -1.9, "lower_mark_eV": -2.5, "upper_mark_eV": -1.0}}, "states_at_the_fermi_level_per_eV_per_atom": 0.63, "mean_states_per_eV_per_atom_in_ranges_from_the_fermi_level": {"−1.5 to 0 eV": 0.37, "−0.3 to 0 eV": 0.55, "0 to 0.3 eV": 0.58, "0 to 1.5 eV": 0.63}, "shares_at_the_fermi_level_percent": {"Sr 4d": 61, "N 2p": 4, "Au 5d": 1, "Pd 4d": 1, "the rest": 33}, "states_at_the_fermi_level_per_eV_per_atom_of_its_element": {"Sr 4d": 0.63, "Pd 4d": 0.055, "Au 5d": 0.034, "N 2p": 0.28}}, "structure": {"cell": {"a": 7.261, "b": 7.981, "c": 12.684, "beta": 123.27}, "sites": [["Sr", "4e", 0.1484, 0.1701, 0.4451], ["Sr", "4e", 0.2784, 0.7074, 0.4388], ["Sr", "4e", 0.3914, 0.0354, 0.2685], ["Pd", "2a", 0, 0, 0], ["Au", "4e", 0.2026, 0.0979, 0.7444], ["N", "2d", 0.5, 0, 0.5]], "relaxed_in": "r²SCAN", "starting_structure": "a calculated one from the Alexandria database"}, "ground_state": {"method": "r²SCAN", "program": "our DFT code", "energy_above_hull_meV_per_atom": 67, "magnetic_order": "none"}, "notes_on_the_results": {"notes": ["Within 1.5 eV of the Fermi level the density of states, per eV and atom and averaged over about 0.1 eV, is highest (0.93) at +0.90 eV. It stays above half of that from −0.62 to +1.08 eV. Within 1.5 eV of the Fermi level it is lowest (0.059) at −1.30 eV."]}, "run_times": {"this_property": ["Our DFT code, r²SCAN single point with density of states, 2 runs (20 atoms, 100 k-points, 567-point k-mesh for the density of states): 2.1 to 4.1 min each on 16 vCPUs (Intel Xeon).", "Of these, the runs added for the analysis of the shells (methods run: r²SCAN) used 33 vCPU-minutes.", "Of these, the runs added for the analysis of the Fermi level (methods run: r²SCAN) used 66 vCPU-minutes.", "A calculation may also rest on runs that weren't added for it."]}}